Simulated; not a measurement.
{"material": "amorphous Ge₅₅Si₄₅ oxide", "nominal_atomic_percent": {"Ge": 18.33, "O": 66.67, "Si": 15.0}, "how_its_cells_were_made": "The learned potential PET-MAD-S 1.6 cooled 6 melts of about 100 atoms (starting temperature 3900 to 4400 K) at 86 to 97 K/ps, with its pressure corrected to DFT's, to 45% of their starting temperature, and then to 300 K in a few ps. VASP, in r²SCAN+rVV10 without spin, then relaxed each glass's atoms and volume at 0 K. Springs kept the hot anions from pairing. So fast a quench leaves more disorder than a real glass has, and the composition may really crystallise or unmix.", "cell": "Number 1 of 6. One cell's values scatter about the glass's.", "atoms_in_the_cell": {"Ge": 18, "O": 66, "Si": 15}, "structure": {"method": "A learned potential's quench, last relaxed in r²SCAN+rVV10 by our DFT code.", "cubic_cell_side_angstrom": 11.731, "positions_angstrom": {"Ge": [[6.64, 8.24, 6.45], [3.93, 5.19, 10.65], [9.65, 1.16, 11.01], [11.49, 10.2, 6.74], [9.79, 2.29, 2.07], [1.69, 4.03, 8.65], [7.35, 1.17, 3.85], [10.09, 9.88, 3.29], [3.68, 2.75, 0.76], [1.13, 1.71, 10.8], [1.46, 4.64, 5.73], [9.02, 7.77, 4.32], [0.5, 0.35, 3.01], [11.46, 7.35, 11.07], [8.59, 5.21, 2.27], [8.31, 10.95, 6.45], [3.02, 9.99, 2.34], [2.55, 7.28, 0.43]], "O": [[8.93, 1.84, 3.52], [7.77, 2.75, 7.41], [6.28, 2.44, 4.38], [7.98, 6.22, 0.98], [7.61, 0.03, 5.11], [5.25, 8.26, 5.39], [9.54, 4.6, 6.82], [1.71, 9.49, 9.29], [1.14, 10.93, 5.92], [7.37, 5.2, 8.21], [2.96, 7.72, 10.5], [3.52, 9.88, 6.61], [8.55, 0.23, 7.81], [11.19, 9.07, 11.26], [10.98, 11.24, 3.93], [1.52, 1.29, 4.04], [2.49, 4.15, 7.09], [2.54, 7.86, 5.31], [1.81, 2.45, 9.38], [7.17, 4.61, 5.61], [2.87, 8.39, 1.7], [11.39, 1.56, 2.05], [3.58, 9.82, 3.98], [0.71, 6.16, 6.12], [8.42, 9.31, 3.62], [3.48, 3.69, 2.21], [8.76, 1.9, 9.72], [1.15, 11.72, 10.54], [8.04, 7.44, 5.74], [7.23, 4.34, 2.89], [4.89, 1.54, 0.96], [6.53, 0.28, 2.58], [10.32, 2.2, 7.54], [8.86, 1.63, 0.76], [11.71, 4.32, 8.35], [11.49, 10.94, 8.34], [2.4, 5.15, 9.78], [0.86, 6.82, 0.57], [2.07, 2.09, 0.48], [2.4, 7.38, 7.83], [9.6, 11.14, 10.92], [9.87, 10.19, 6.1], [6.16, 7.48, 7.93], [5.2, 5.75, 9.64], [9.85, 4.04, 1.9], [4.38, 10.72, 1.5], [5.0, 4.79, 4.11], [3.37, 0.6, 5.85], [0.48, 7.17, 9.53], [8.65, 8.69, 0.03], [3.46, 2.86, 4.76], [10.7, 8.38, 4.05], [2.28, 4.98, 4.22], [7.49, 6.92, 10.2], [2.32, 11.68, 8.16], [0.08, 3.56, 5.79], [0.25, 8.54, 6.8], [4.34, 3.56, 11.11], [7.12, 9.82, 6.96], [11.17, 2.06, 10.99], [3.66, 5.94, 0.49], [10.15, 10.28, 1.6], [9.97, 6.48, 11.09], [9.17, 6.23, 3.54], [3.99, 0.76, 3.29], [1.5, 10.88, 2.18]], "Si": [[6.44, 4.06, 4.27], [7.94, 4.32, 6.99], [3.57, 4.11, 3.75], [2.59, 11.2, 6.65], [9.85, 9.81, 0.08], [8.49, 7.09, 11.44], [8.85, 1.77, 8.12], [3.08, 1.34, 4.47], [10.85, 3.68, 7.11], [1.21, 10.98, 9.12], [4.99, 0.38, 2.08], [3.76, 8.92, 5.31], [6.56, 6.34, 9.0], [1.91, 7.91, 9.27], [1.47, 7.52, 6.49]]}}, "density": {"method": "The volume that VASP's r²SCAN+rVV10 gave after the learned potential's quench.", "known_error": "It was 4% from the measured density (root mean square) in 45 oxide glasses and dense films.", "g_per_cm3": 2.86}, "thermal_conductivity": {"method": "Calculated by the harmonic theory of Allen and Feldman, in r²SCAN+rVV10 without spin, by our plane-wave PAW DFT code. That relaxed the cell's atoms again at its volume, to 0.003 eV/Å, and found its force constants by perturbation theory, at 500 eV and Γ. They were interpolated to 4×4×4 wavevectors, with the long-ranged forces of the Born charges. A mode's diffusivity sums its couplings to the others by the heat flux, and we gave that sum's delta function a Gaussian's standard deviation of 1.3 meV, which is four spacings of the lower half of the modes. The modes have Bose–Einstein statistics, and the structure is frozen at every temperature. Anharmonicity, the long free paths of sound waves, any electrons' heat and a film's interfaces are left out.", "known_error": "It usually reads low, and it failed its check on films. For about 55 bulk oxide glasses at room temperature, it gave a median 0.8 of the measured value, and 0.65 to 1.1 for eight in ten. About a quarter of those were measured as diffusivities, which we multiplied by our own heat capacities. For 19 oxide and nitride films the median was 0.8 too, but that range was 0.5 to 1.6, and it predicted the changes between one laboratory's films no better than assuming none. In–Zn and In–Ga–Zn oxides read 0.45 to 0.75, and no oxide of Hf or Zr could be checked. Other temperatures are nearly unchecked, and the cold values can be much lower still, as Si₃N₄'s was at 100 K.", "at_300_k_w_per_m_k": 0.638, "along_x_y_and_z_at_300_k_w_per_m_k": [0.613, 0.653, 0.647], "by_temperature_w_per_m_k": {"100 K": 0.401, "150 K": 0.507, "200 K": 0.568, "250 K": 0.608, "300 K": 0.638, "400 K": 0.677, "500 K": 0.703, "600 K": 0.719}}, "dielectric_response": {"method": "Perturbation theory in r²SCAN+rVV10 by our DFT code, on a shifted 2×2×2 mesh, with the ions' part from the harmonic modes at Γ. One soft mode can dominate that part in a cell.", "known_error": "These weren't themselves checked against measurements. In 356 oxide cells both constants were a median 2% above those of a method in VASP, whose static constant erred by about 25% against measured oxides. That one was 1.6 to 1.8 times too high for five of nine films with much La or Zr, and only 0.4 to 0.6 of the four highest measured constants, those of Nb₂O₅, SrTa₂O₆, LaLuO₃ and a bismuth borate.", "electronic_dielectric_constant": 2.31, "static_dielectric_constant": 4.39, "mean_born_charges_e": {"Ge": 3.2, "O": -1.61, "Si": 3.24}}, "run_times": ["r²SCAN+rVV10 relaxation, perturbation theory with a field and Allen–Feldman sums in our DFT code (99 atoms): 639 s on 16 vCPUs (AMD EPYC)."]}